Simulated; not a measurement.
{"step": "SiF3CH3* → CH3* + SiF3*", "face": "C54-TiSi₂(131)", "about": "Part of a network of reactions for the thermal atomic layer deposition of TiSi2 on itself. The slab was cut from the crystal at rev-vdW-DF2's lattice (a = 4.805, b = 8.267, c = 8.541 Å), and is 7.5 Å thick, with its lowest 50% of atoms held and Si and Ti outermost. In rev-vdW-DF2 its surface energy is 10% above that of the lowest face that was tried, (111), at chemical potentials midway between those of the film's equilibria with its two neighbouring solids. In rev-vdW-DF2's tests of this slab with Cl, CO and an adatom, a finer k-mesh than the energies' moved an energy of adsorption by up to 0.01 eV (0.8%), a wider cell (where the site was the same) by 0.008 eV (0.5%), and more held layers by 0.01 eV (0.7%), where the percentages are of those energies' mean size. By rev-vdW-DF2's static energies this ending would take up more Si even at the film's Si-poor limit, so a lone fragment here binds to a face that would probably be partly covered. The film is taken to be this form of the crystal, though it may grow in another, or be amorphous.", "method": "Plane-wave PAW DFT in our DFT code. rev-vdW-DF2 made the structures and vibrations, from starts that learned potentials proposed, and r²SCAN+rVV10, optB88-vdW and RPBE are single points on those structures. optB88-vdW is close kin to rev-vdW-DF2, so their agreement shows little, and RPBE has no dispersion, so it binds large fragments too weakly. A star marks what is adsorbed. Each fragment is alone in its cell on a clean face, where a film that grows is crowded and rough. Energies are electronic, with no zero-point energy unless they say so. The slab is Ti24Si48, with its lowest 36 atoms held, in a cell of 1.11 nm² by 25 Å, with a dipole correction. Its k-mesh is 2×2 shifted for structures and 3×3 shifted for energies, which are extrapolated from a Gaussian smearing of 0.2 eV. Each energy had a search for lower electronic states. rev-vdW-DF2's also tested for a magnet, and the other methods have spin only where it found one. Wavenumbers are with the slab held still, so by the reduced mass the stretch of a bond to one of its atoms is too low, by up to about half where that atom is much the lighter. Reactants and products are each at their lowest found, and apart, from runs that aren't among those timed here. For a metal complex that any cycle doses, a whole silane, H2, O2, O3 and N2O, that is only among the forms in which it lands from the gas. Free molecules and solids were relaxed in rev-vdW-DF2 too, in cells and meshes of their own, and each method has one cutoff for them and the slab. Atoms count as bonded within 1.22 times the sum of their covalent radii plus 0.1 Å, and hollows of different stacking aren't told apart.", "search": "The learned potential PET-MAD began 36 scans and 80 guesses with the bonds half made, and refined the lowest. Another learned potential climbed from 32 copies of the lowest tops. DFT tried 2 of the lowest paths, and a lower one may exist. Moves between sites and conformers are taken to be faster than the step. One calculator jumped between all these structures, which is the likely cause of any warning on its trajectory's energy.", "known_errors": ["Against 15 barriers of small molecules on Ru, Rh, Ir and NiAl, derived from measurements (three are those of functionals that match molecular beams, one of them RPBE), the mean absolute error was 0.41 eV (46% of the mean size) in rev-vdW-DF2, 0.50 (55%) in r²SCAN+rVV10, 0.35 (39%) in optB88-vdW and 0.16 (18%) in RPBE. On average rev-vdW-DF2 put the 7 from the gas 0.56 eV (77%) too low, the 5 splittings on the surface 0.29 eV (31%) too low and the 3 recombinations 0.28 eV (22%) too high. In rev-vdW-DF2, 29 differences between them of over 0.2 eV (0.87 on average) were 58% off, and 86% had the right sign. So rev-vdW-DF2 missed our pass mark (0.2 eV and 25%, with differences under 50% off and 85% right in sign). RPBE met it. Trends between faces are barely tested. No measured case had a halogen, a precursor or a large ligand, or was on Mo or a silicide.", "A random 162 steps were searched again on PET-MAD alone, about three times as hard and from another seed. In rev-vdW-DF2 its top was over 0.1 eV lower (about 14% of a typical barrier) in 24, and that much higher in 11. Only 10 of the lower ones were converged saddles that lead to the products, and those were at most 0.5 eV lower.", "As a test of the program alone, VASP made r²SCAN+rVV10 single points on the same structures for 1099 steps of smaller fragments without spin. Its barriers differed from our DFT code's by a mean 0.004 eV (0.6% of their mean size), and by at most 0.03."], "outcome": "The top is a saddle that was converged on DFT's forces, with a negative curvature along its mode. DFT relaxations from its two sides gave the structures before and after it. Those could stop at 0.05 eV/Å, so either may be a shelf and no true minimum. It's the highest point of a path of several stages, not all of which DFT followed.", "top_above_the_reactants_eV": {"rev-vdW-DF2": 1.04, "r²SCAN+rVV10": 1.08, "optB88-vdW": 1.08, "RPBE": 1.45, "range": "0.41 eV, 35% of their mean size (0.04 eV without RPBE)"}, "top_above_the_free_molecule_eV": {"rev-vdW-DF2": 0.26, "r²SCAN+rVV10": 0.18, "optB88-vdW": 0.21, "RPBE": 1.26, "range": "1.08 eV, 226% of their mean size (0.08 eV without RPBE)", "signs": "agree"}, "reaction_energy_eV": {"rev-vdW-DF2": -0.36, "r²SCAN+rVV10": -0.43, "optB88-vdW": -0.26, "RPBE": 0.03, "range": "0.46 eV, 170% of their mean size (0.17 eV without RPBE)", "signs": "too near zero to tell"}, "rates": {"about": "By transition-state theory, at kT/h over the highest in free energy of the top and the two sides, with no tunnelling, diffusion or count of equivalent paths. Where two fragments meet, a constant is per site, and is to be multiplied by both coverages. The adsorbate's atoms vibrate harmonically on a rigid slab, with imaginary modes and those under 50 cm⁻¹ raised to that, which understates the entropy of what is loosely bound.", "°C": [200, 300, 400], "forward": {"rev-vdW-DF2_zero_point_change_to_the_top_eV": -0.08, "rev-vdW-DF2_prefactor_over_the_top_at_300_°C_per_s": "1.8e+11", "log10_rate_constant_per_s": {"rev-vdW-DF2": [1.0, 2.8, 4.1], "r²SCAN+rVV10": [0.6, 2.4, 3.8], "optB88-vdW": [0.6, 2.5, 3.8], "RPBE": [-3.3, -0.8, 1.0], "range": [4.3, 3.6, 3.1], "range_without_RPBE": [0.4, 0.4, 0.3]}}, "backward": {"rev-vdW-DF2_zero_point_change_to_the_top_eV": -0.02, "rev-vdW-DF2_prefactor_over_the_top_at_300_°C_per_s": "6.8e+12", "log10_rate_constant_per_s": {"rev-vdW-DF2": [-1.9, 0.7, 2.5], "r²SCAN+rVV10": [-3.1, -0.3, 1.7], "optB88-vdW": [-1.2, 1.3, 3.0], "RPBE": [-2.1, 0.6, 2.4], "range": [1.9, 1.6, 1.3], "range_without_RPBE": [1.9, 1.6, 1.3]}}, "from_the_gas": {"about": "Of an ideal gas that is trapped at every collision, and then either leaves or takes this step, on 15 sites a nm².", "collisions_per_site_and_s_at_10_Pa": [8100.0, 7300.0, 6800.0], "log10_chance_per_collision": {"rev-vdW-DF2": [-7.2, -6.7, -6.3], "r²SCAN+rVV10": [-6.4, -6.0, -5.7], "optB88-vdW": [-6.7, -6.3, -5.9], "RPBE": [-17.9, -15.5, -13.8], "range": [11.5, 9.5, 8.1], "range_without_RPBE": [0.8, 0.7, 0.6]}}}, "in_rev-vdW-DF2": {"apart": {"SiF3CH3*": "F to 1 Ti", "CH3*": "C to 1 Si", "SiF3*": "F to 1 Ti (×2); Si to 3 Si and 2 Ti"}, "along_the_path": {"before": {"eV_against_the_top_on_the_structures_mesh": -0.14, "parting_C1–Si5_Å": 1.96, "bonded": "C to 1 Ti; H to 1 Ti; Si to 1 Si; F to 1 Ti"}, "top": {"eV_against_the_top_on_the_structures_mesh": 0.0, "parting_C1–Si5_Å": 2.43, "bonded": "C to 1 Ti; H to 1 Ti; Si to 1 Si; F to 1 Ti"}, "after": {"eV_against_the_top_on_the_structures_mesh": -0.88, "parting_C1–Si5_Å": 4.54, "bonded": "C to 1 Si and 1 Ti; Si to 3 Si and 2 Ti; F to 1 Ti (×2)"}}, "at_the_top": {"bonds_to_the_slab_Å": {"C1–Ti(s)": [2.11], "H4–Ti(s)": [2.05], "Si5–Si(s)": [2.37], "F6–Ti(s)": [2.32]}, "own_bonds_Å": {"C1–H2": 1.09, "C1–H3": 1.13, "C1–H4": 1.13, "C1–Si5": 2.43, "Si5–F6": 1.71, "Si5–F7": 1.65, "Si5–F8": 1.61}, "bader_charge_e": -0.81, "bader_charges_e": {"C1": -0.54, "H2": 0.09, "H3": -0.01, "H4": -0.02, "Si5": 2.26, "F6": -0.87, "F7": -0.87, "F8": -0.85}, "work_function_eV": {"clean": 4.38, "with_it": 4.82}, "d_band_centre_of_the_bonded_atoms_when_clean_eV": 0.95, "largest_move_of_a_slab_atom_Å": 0.22, "wavenumbers_cm-1": "144i 71 88 99 120 161 209 225 302 342 350 424 457 556 596 630 711 828 1105 1372 1440 2656 2754 3082", "structure_Å": "C1 0.00 0.00 2.09; H2 -0.19 -0.33 3.11; H3 0.55 0.98 2.17; H4 0.72 -0.78 1.69; Si5 -2.41 0.27 1.92; F6 -2.44 -1.44 1.95; F7 -4.05 0.36 2.10; F8 -2.08 0.85 3.39; Ti(s) 0.41 0.44 0.07; Si(s) -2.21 1.60 -0.04; Ti(s) -3.14 -2.65 0.09"}}, "notes": ["SiF3CH3* is taken as it lands from the gas, with no full bond from its Si to the slab. A form with one may be much lower, and may be the one in which it lands on another face."], "run_times": ["a search for a fragment's poses with the learned potential PET-MAD (80 atoms): 932 s on 16 vCPUs (Intel Xeon).", "a search for a step's saddles with the learned potential PET-MAD (80 atoms): 2,831 s on 16 vCPUs (AMD EPYC).", "rev-vdW-DF2 search for a saddle and its ends in our DFT code, with the learned potential PET-MAD choosing the steps, 2 runs (80 atoms): 664 to 1,583 s each on 16 vCPUs (Intel Xeon).", "rev-vdW-DF2 relaxation of a slab in our DFT code (72 atoms): 31 s on 16 vCPUs (AMD EPYC).", "rev-vdW-DF2 single point on a slab in our DFT code, with a search for lower electronic states, 3 runs (72 to 80 atoms): 14 to 344 s each on 16 vCPUs (AMD EPYC).", "r²SCAN+rVV10 single point on a slab in our DFT code, with a search for lower electronic states, 2 runs (72 to 80 atoms): 104 to 184 s each on 16 vCPUs (AMD EPYC, Intel Xeon).", "optB88-vdW single point on a slab in our DFT code, with a search for lower electronic states, 2 runs (72 to 80 atoms): 31 to 39 s each on 16 vCPUs (AMD EPYC).", "RPBE single point on a slab in our DFT code, with a search for lower electronic states, 2 runs (72 to 80 atoms): 24 to 40 s each on 16 vCPUs (AMD EPYC, Intel Xeon).", "searches for saddles and their ends with a learned potential, and not DFT (80 atoms): 23 s on one shared H100.", "rev-vdW-DF2 force constants of an adsorbate by finite differences in our DFT code, 2 runs (80 atoms): 236 to 291 s each on 16 vCPUs (AMD EPYC)."]}